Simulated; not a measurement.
{"step": "Pt(CH3C(O)CHC(CH2)O)* → Pt* + CH3C(O)CHC(CH2)O*", "face": "PtSi(011)", "about": "Part of a network of reactions for the thermal atomic layer deposition of PtSi on itself. The slab was cut from the crystal at rev-vdW-DF2's lattice (a = 5.657, b = 3.626, c = 5.967 Å), and is 8.2 Å thick, with its lowest 50% of atoms held and Si outermost. In rev-vdW-DF2 it had the lowest surface energy of 37 endings of 9 low-index faces that aren't polar, each in its smallest cell, at chemical potentials midway between those of the film's equilibria with its two neighbouring solids. In rev-vdW-DF2's tests of this slab with Cl, CO and an adatom, a finer k-mesh than the energies' moved an energy of adsorption by up to 0.02 eV (1.4%), and more held layers by 0.11 eV (9.7%), where the percentages are of those energies' mean size.", "method": "Plane-wave PAW DFT in our DFT code. rev-vdW-DF2 made the structures and vibrations, from starts that learned potentials proposed, and r²SCAN+rVV10, optB88-vdW and RPBE are single points on those structures. optB88-vdW is close kin to rev-vdW-DF2, so their agreement shows little, and RPBE has no dispersion, so it binds large fragments too weakly. A star marks what is adsorbed. Each fragment is alone in its cell on a clean face, where a film that grows is crowded and rough. Energies are electronic, with no zero-point energy unless they say so. The slab is Pt48Si48, with its lowest 48 atoms held, in a cell of 1.58 nm² by 27.5 Å, with a dipole correction. Its k-mesh is 2×2 shifted for structures and 2×2 shifted for energies, which are extrapolated from a Gaussian smearing of 0.2 eV. Each energy had a search for lower electronic states. rev-vdW-DF2's also tested for a magnet, and the other methods have spin only where it found one. Wavenumbers are with the slab held still, so by the reduced mass the stretch of a bond to one of its atoms is too low, by up to about half where that atom is much the lighter. Reactants and products are each at their lowest found, and apart, from runs that aren't among those timed here. Atoms count as bonded within 1.22 times the sum of their covalent radii plus 0.1 Å, and hollows of different stacking aren't told apart.", "search": "The learned potential PET-MAD began 32 scans, and refined the lowest, which it also tried at 24 other places. Another learned potential climbed from 32 copies of the lowest tops. DFT tried 3 of the lowest paths, and a lower one may exist. Moves between sites and conformers are taken to be faster than the step. One calculator jumped between all these structures, which is the likely cause of any warning on its trajectory's energy.", "known_errors": ["Against 15 barriers of small molecules on Ru, Rh, Ir and NiAl, derived from measurements (three are those of functionals that match molecular beams, one of them RPBE), the mean absolute error was 0.41 eV (46% of the mean size) in rev-vdW-DF2, 0.50 (55%) in r²SCAN+rVV10, 0.35 (39%) in optB88-vdW and 0.16 (18%) in RPBE. On average rev-vdW-DF2 put the 7 from the gas 0.56 eV (77%) too low, the 5 splittings on the surface 0.29 eV (31%) too low and the 3 recombinations 0.28 eV (22%) too high. In rev-vdW-DF2, 29 differences between them of over 0.2 eV (0.87 on average) were 58% off, and 86% had the right sign. So rev-vdW-DF2 missed our pass mark (0.2 eV and 25%, with differences under 50% off and 85% right in sign). RPBE met it. Trends between faces are barely tested. No measured case had a halogen, a precursor or a large ligand, or was on Mo or a silicide.", "In all 26 whole reactions that were checked against tabulated enthalpies (of metal halides, carbonyls and RuO₄), all four methods put the way from the gaseous precursor to the film too far uphill, by a mean 1.6 to 1.9 eV a molecule (47% to 57% of the mean size). Their spread doesn't show this error, and how it's shared among the steps is unknown.", "A random 162 steps were searched again on PET-MAD alone, about three times as hard and from another seed. In rev-vdW-DF2 its top was over 0.1 eV lower (about 14% of a typical barrier) in 24, and that much higher in 11. Only 10 of the lower ones were converged saddles that lead to the products, and those were at most 0.5 eV lower.", "As a test of the program alone, VASP made r²SCAN+rVV10 single points on the same structures for 1099 steps of smaller fragments without spin. Its barriers differed from our DFT code's by a mean 0.004 eV (0.6% of their mean size), and by at most 0.03."], "outcome": "The top is a saddle that was converged on DFT's forces, with a negative curvature along its mode. DFT relaxations from its two sides gave the structures before and after it. Those could stop at 0.05 eV/Å, so either may be a shelf and no true minimum.", "top_above_the_reactants_eV": {"rev-vdW-DF2": 0.24, "r²SCAN+rVV10": 0.32, "optB88-vdW": 0.25, "RPBE": 0.32, "range": "0.08 eV, 28% of their mean size (0.08 eV without RPBE)"}, "reaction_energy_eV": {"rev-vdW-DF2": -0.19, "r²SCAN+rVV10": -0.14, "optB88-vdW": -0.16, "RPBE": 0.06, "range": "0.25 eV, 182% of their mean size (0.05 eV without RPBE)", "signs": "differ, but only by RPBE's"}, "rates": {"about": "By transition-state theory, at kT/h over the highest in free energy of the top and the two sides, with no tunnelling, diffusion or count of equivalent paths. Where two fragments meet, a constant is per site, and is to be multiplied by both coverages. The adsorbate's atoms vibrate harmonically on a rigid slab, with imaginary modes and those under 50 cm⁻¹ raised to that, which understates the entropy of what is loosely bound.", "°C": [200, 300, 400], "forward": {"rev-vdW-DF2_zero_point_change_to_the_top_eV": -0.01, "rev-vdW-DF2_prefactor_over_the_top_at_300_°C_per_s": "2.1e+12", "log10_rate_constant_per_s": {"rev-vdW-DF2": [9.8, 10.3, 10.6], "r²SCAN+rVV10": [9.0, 9.6, 10.0], "optB88-vdW": [9.7, 10.2, 10.5], "RPBE": [9.0, 9.6, 10.0], "range": [0.8, 0.7, 0.6], "range_without_RPBE": [0.8, 0.7, 0.6]}}, "backward": {"rev-vdW-DF2_zero_point_change_to_the_top_eV": 0.01, "rev-vdW-DF2_prefactor_over_the_top_at_300_°C_per_s": "1.3e+13", "log10_rate_constant_per_s": {"rev-vdW-DF2": [8.4, 9.3, 9.8], "r²SCAN+rVV10": [8.0, 8.9, 9.6], "optB88-vdW": [8.6, 9.4, 10.0], "RPBE": [10.2, 10.7, 11.1], "range": [2.2, 1.8, 1.5], "range_without_RPBE": [0.6, 0.5, 0.4]}}}, "in_rev-vdW-DF2": {"apart": {"Pt(CH3C(O)CHC(CH2)O)*": "Pt to 2 Pt and 2 Si; C to 1 Si; O to 1 Si", "Pt*": "Pt to 4 Pt and 2 Si", "CH3C(O)CHC(CH2)O*": "C to 1 Si; O to 1 Si (×2)"}, "along_the_path": {"before": {"eV_against_the_top_on_the_structures_mesh": -0.24, "parting_Pt1–O6_Å": 2.26, "bonded": "Pt to 2 Pt and 2 Si; C to 1 Si; O to 1 Si"}, "top": {"eV_against_the_top_on_the_structures_mesh": 0.0, "parting_Pt1–O6_Å": 2.52, "bonded": "Pt to 4 Pt and 2 Si; C to 1 Si; O to 1 Si"}, "after": {"eV_against_the_top_on_the_structures_mesh": -0.18, "parting_Pt1–O6_Å": 3.05, "bonded": "Pt to 4 Pt and 2 Si; C to 1 Si; O to 1 Si (×2)"}}, "at_the_top": {"bonds_to_the_slab_Å": {"Pt1–Si(s)": [2.25, 2.45], "Pt1–Pt(s)": [2.82, 2.84, 3.0, 3.03], "C2–Si(s)": [1.97], "O14–Si(s)": [1.72]}, "own_bonds_Å": {"C2–C5": 1.47, "C5–O6": 1.29, "C5–C7": 1.43, "C7–C9": 1.37, "C9–C10": 1.49, "C9–O14": 1.34}, "bader_charge_e": -2.17, "bader_charges_e": {"Pt1": -0.7, "C2": -0.57, "C5": 0.73, "O6": -1.14, "C7": -0.03, "C9": 0.59, "C10": 0.03, "O14": -1.33}, "work_function_eV": {"clean": 5.07, "with_it": 4.5}, "d_band_centre_of_the_bonded_atoms_when_clean_eV": -3.4, "largest_move_of_a_slab_atom_Å": 0.29, "wavenumbers_cm-1": "89i 57 68 93 98 128 134 153 178 208 273 293 395 426 438 531 574 656 705 762 785 924 932 999 1006 1022 1030 1144 1243 1322 1349 1394 1404 1410 1427 1549 2915 2964 2982 3040 3050 3106", "structure_Å": "Pt1 0.00 0.00 0.57; C2 3.50 1.34 1.79; H3 4.28 1.81 2.39; H4 2.57 1.94 1.78; C5 3.27 -0.08 2.07; O6 2.19 -0.65 1.64; C7 4.32 -0.89 2.61; H8 5.11 -0.42 3.19; C9 4.39 -2.25 2.39; C10 5.38 -3.15 3.03; H11 4.86 -4.02 3.46; H12 6.07 -3.54 2.26; H13 5.95 -2.64 3.81; O14 3.61 -2.87 1.49; Si(s) -0.13 -0.25 -1.86; Pt(s) 0.78 -2.46 -1.02; Pt(s) 0.11 2.18 -1.24; Pt(s) 2.24 0.02 -1.14; Pt(s) -2.10 -1.49 -0.98; Si(s) -2.01 0.94 0.19; Si(s) 4.11 1.27 -0.08; Si(s) 2.99 -2.13 0.06"}}, "run_times": ["a search for a fragment's poses with the learned potential PET-MAD (110 atoms): 834 s on 16 vCPUs (Intel Xeon).", "a search for a step's saddles with the learned potential PET-MAD (110 atoms): 930 s on 16 vCPUs (AMD EPYC).", "rev-vdW-DF2 search for a saddle and its ends in our DFT code, with the learned potential PET-MAD choosing the steps, 2 runs (110 atoms): 598 to 1,630 s each on 16 vCPUs (AMD EPYC, Intel Xeon).", "rev-vdW-DF2 relaxation of a slab in our DFT code (96 atoms): 43 s on 16 vCPUs (AMD EPYC).", "rev-vdW-DF2 single point on a slab in our DFT code, with a search for lower electronic states, 3 runs (96 to 110 atoms): 36 to 480 s each on 16 vCPUs (AMD EPYC, Intel Xeon).", "r²SCAN+rVV10 single point on a slab in our DFT code, with a search for lower electronic states, 2 runs (96 to 110 atoms): 139 to 286 s each on 16 vCPUs (AMD EPYC, Intel Xeon).", "optB88-vdW single point on a slab in our DFT code, with a search for lower electronic states, 2 runs (96 to 110 atoms): 39 to 103 s each on 16 vCPUs (AMD EPYC, Intel Xeon).", "RPBE single point on a slab in our DFT code, with a search for lower electronic states, 2 runs (96 to 110 atoms): 25 to 33 s each on 16 vCPUs (AMD EPYC).", "searches for saddles and their ends with a learned potential, and not DFT (110 atoms): 12 s on one shared H100.", "rev-vdW-DF2 force constants of an adsorbate by finite differences in our DFT code, 3 runs (110 atoms): 536 to 3,429 s each on 16 vCPUs (AMD EPYC, Intel Xeon)."]}